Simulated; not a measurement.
{"formula": "Ca3Ni7Pt2", "space_group": "R-3m", "property": "magnetic ground state among collinear orders", "method": {"name": "r²SCAN", "program": "dft", "known_error": "On metals of V to Ni other than oxides and halides in our tests, it told rightly whether a magnet has a net moment or is an antiferromagnet in 82 of 96, made strong magnets' net moments 14% too large on average, and gave moments to 13 of 22 that have no magnetic order. Its competing phases and elements may have used any of our builds. Put on one zero, their energies agreed within 0.13 meV per atom in nine of ten, but about one magnetic run in fifty ended in another state."}, "notes": ["The moments are spins alone, and a site's is that within a sphere whose radius is about 0.4 of its atom's shortest bond.", "A label such as Ca2 counts that element's sites, in the structure's order.", "The values with spin–orbit coupling rest on a further run, with no atom moved and the spins started along c. All the others leave it out.", "Moments that are too large can reverse the polarisation's sign, as they do in iron.", "In our tests r²SCAN made most magnetic metals' net moments too large, a few by over half. A weak moment can be several times too large, and even a large one may not be real."], "caution": "Some of these results are doubtful; see the notes after them.", "structure": {"cell": {"a": 5.047, "c": 24.769}, "sites": [["Ca", "3a", 0, 0, 0], ["Ca", "6c", 0, 0, 0.1405], ["Ni", "3b", 0, 0, 0.5], ["Ni", "18h", 0.1647, 0.8353, 0.4179], ["Pt", "6c", 0, 0, 0.3315]], "relaxed_in": "r²SCAN", "starting_structure": "a calculated one from the Open Quantum Materials Database"}, "values": {"magnetic_order": "ferromagnetic", "kind_of_order_is_decided_in_this_method": true, "net_moment_μB_per_formula_unit": 3.0, "magnetisation_T": 0.19, "site_moments_μB": {"Ca2": -0.06, "Ni1": 0.38, "Ni2": 0.5, "Pt": 0.16}, "spin_polarisation_at_fermi_level_percent": -51, "with_spin_orbit": {"sizes_of_spin_moments_μB": {"Ni": {"from": 0.39, "to": 0.49}, "Pt": 0.15}, "net_spin_moment_μB_per_formula_unit": 2.98}, "without_it_on_the_same_k_points": {"sizes_of_spin_moments_μB": {"Ni": {"from": 0.38, "to": 0.5}, "Pt": 0.15}, "net_spin_moment_μB_per_formula_unit": 2.99}, "list_of_orders": [{"order": "parallel spins", "energy_meV_per_magnetic_atom": 0}, {"order": "spins opposed in none of the Ni2–Ni2 pairs at 2.55 Å, all at 4.19 Å, none at 4.31 Å and none of the Ni1–Ni2 pairs at 4.37 Å", "energy_meV_per_magnetic_atom": 7.9}, {"order": "spins opposed in none of the Ni2–Ni2 pairs at 2.55 Å, all at 4.19 Å and all at 4.31 Å (0.5 μB on only 6/7 of the Ni)", "energy_meV_per_magnetic_atom": 14.1}]}, "ground_state": {"method": "r²SCAN", "program": "dft", "energy_above_hull_meV_per_atom": 118}, "notes_on_the_results": {"notes": ["By their coarse meshes of k-points, the list's energies can be several meV off.", "The polarisation is averaged over about 0.1 eV, and is negative since it favours the minority spin.", "This is the lowest state found from 13 collinear starts. The list's distances and energies, per Ni, are from rougher runs with fewer k-points, on the structure relaxed from parallel spins. With the two compared states relaxed and with the full k-points, the best other state lies 8.6 meV per Ni higher. The list leaves out further states, from +24 up."]}}